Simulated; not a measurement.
{"formula": "MgSe2", "space_group": "Pa-3", "property": "Seebeck coefficient against doping and temperature", "of": {"carriers": "electrons"}, "method": {"name": "Boltzmann equation at a constant relaxation time, on HSE06's bands with spin–orbit coupling, as our own script fitted them to its levels and r²SCAN's", "program": "The DFT code and BoltzTraP2 26.3.1"}, "notes": ["BoltzTraP2 interpolated the bands from 208 k-points that symmetry leaves distinct, and misses further points near the edges by about 2 meV.", "Each mass is that of one parabolic band with as many electrons and the same conductivity or Seebeck coefficient.", "While one sign of carrier conducts, the coefficient depends on how the relaxation time changes with energy, and not on its length. The second set of values has scattering in proportion to the density of states, which in doped crystals missed measurements by more, nearly always falling short, and sometimes had the wrong sign.", "The highest power factor is sought among the dopings of 10¹⁷ to 10²¹ per cm³ that give the coefficient the carriers' own sign, and leave the Fermi level within 0.5 eV of the gap.", "Doping only moves the Fermi level in the static crystal's bands, which is crude at 10²¹ per cm³. Phonon drag and polarons are left out, and whether the crystal can be so doped or so heated isn't calculated.", "The remaining notes are on the crystal's structure and ground state.", "The gap in r²SCAN is typically 20 to 30% too narrow, by our tests."], "caution": "Some of these results are doubtful; see the notes after them.", "structure": {"cell": {"a": 6.473}, "sites": [["Mg", "4a", 0, 0, 0], ["Se", "8c", 0.394, 0.394, 0.394]], "relaxed_in": "r²SCAN", "starting_structure": "a calculated one from the Materials Project"}, "values": {"net_doping_per_cm3": [1e+18, 1e+19, 1e+20, 1e+21], "seebeck_coefficient_microvolt_per_K": {"300 K": [-614, -417, -226, -83], "600 K": [-709, -511, -315, -136], "900 K": [-760, -561, -364, -174]}, "seebeck_coefficient_with_scattering_by_density_of_states_microvolt_per_K": {"300 K": [-553, -356, -169, -33], "600 K": [-643, -445, -250, -74], "900 K": [-697, -499, -302, -114]}, "conductivity_over_relaxation_time_1e18_per_ohm_m_s": {"300 K": [0.044, 0.44, 4.3, 37], "600 K": [0.036, 0.36, 3.5, 30], "900 K": [0.028, 0.28, 2.7, 24]}, "fermi_level_above_the_conduction_band_bottom_eV": {"300 K": [-0.12, -0.06, 0.01, 0.12], "600 K": [-0.3, -0.18, -0.06, 0.09], "900 K": [-0.51, -0.33, -0.15, 0.05]}, "conductivity_mass_in_electron_masses": {"300 K": [0.64, 0.64, 0.65, 0.77], "600 K": [0.78, 0.78, 0.8, 0.93], "900 K": [1.0, 1.0, 1.0, 1.2]}, "seebeck_mass_in_electron_masses": {"300 K": [2.6, 2.6, 2.6, 2.9], "600 K": [2.7, 2.7, 2.7, 2.7], "900 K": [2.6, 2.6, 2.6, 2.5]}, "highest_power_factor_over_relaxation_time_1e10_W_per_m_K2_s": {"300 K": 27, "600 K": 58, "900 K": 73}, "doping_at_that_power_factor_per_cm3": {"300 K": 4e+20, "600 K": 7e+20, "900 K": 9e+20}, "seebeck_coefficient_at_that_power_factor_microvolt_per_K": {"300 K": -129, "600 K": -166, "900 K": -183}, "gap_of_these_bands_eV": 2.61}, "ground_state": {"method": "r²SCAN", "program": "dft", "energy_above_hull_meV_per_atom": 0, "magnetic_order": "none"}, "notes_on_the_results": {"notes": ["The bands are r²SCAN's, corrected by a fit to HSE06's own levels at 34 k-points. Near the edges the fit misses a point that is left out of it by about 4 meV, on average.", "The bands have a gap of 2.61 eV, against a gap of 2.07 eV in r²SCAN with spin–orbit coupling.", "Within 0.3 eV of their bottom, the conduction bands have minima at a point near k = (0.25, 0.25, 0.23) (8 valleys) and at Γ (one valley, 0.23 eV higher). Here k is in the reciprocal axes of the conventional cell. Valleys with a barrier of under 15 meV between them count as one."], "on_the_method": {"known_error": "In our only tests with gaps over 1 eV in r²SCAN, on three oxides and TiCoSb, whose gaps reach 2.2 eV, it fell short of all 14 measured coefficients, typically by a third."}}, "run_times": {"this_property": ["r²SCAN+SOC single point with band energies, 5 runs (12 atoms, 32 k-points): from 14 s (bands at 15 k-points) to 33 s (bands at 82 k-points) on 16 vCPUs (AMD EPYC), summing to 1.8 min.", "r²SCAN+SOC single point with band energies (12 atoms, 32 k-points, bands at 4 k-points): 18 s on 4 vCPUs (AMD EPYC).", "Gaussian-process model of a hybrid's correction to the bands, 3 runs: 1 to 2 s each on 4 vCPUs (AMD EPYC), summing to 4 s.", "HSE06+SOC single point with band energies, 5 runs (12 atoms, 3×3×3 k-mesh, bands at 6 k-points, light settings): 83 s to 1.9 min each on 32 vCPUs (AMD EPYC), summing to 7.8 min.", "BoltzTraP2, band interpolation and Boltzmann transport (12 atoms, 12 bands, 208 irreducible k-points): 4 s on 4 vCPUs (AMD EPYC).", "BoltzTraP2, band interpolation and search for valleys (12 atoms, 12 bands, 208 irreducible k-points): 2 s on 4 vCPUs (AMD EPYC).", "Together these used 4.7 vCPU-hours."]}}